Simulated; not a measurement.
{"formula": "In3CrO6", "space_group": "P2_1/c", "property": "relaxed structure and formation energy", "method": {"name": "r²SCAN+U (U = 1 eV on Cr)", "program": "dft", "known_error": "On oxides and halides with a U in our tests, it missed measured formation enthalpies by 0.03 eV per atom and volumes by 1% on average. Its competing phases and elements may have used any of our builds. Put on one zero, their energies agreed within 0.13 meV per atom in nine of ten, but about one magnetic run in fifty ended in another state."}, "notes": ["A learned potential took the relaxation's first steps, and DFT finished it. No distortion of lower symmetry was looked for, except any that an order of spins or orbitals brings, so the crystal may be unstable against one.", "The hull is built from a list of measured and predicted phases of these elements, in the same method. Most of those were relaxed by a learned potential and then loosely by DFT, which in a few left the potential's cell as it was.", "The energies of the metals with a U, and of O₂, F₂ and Cl₂, each have a shift that is fitted to measured formation enthalpies.", "A label such as In1 counts that element's sites, in the structure's order.", "The formation energy is relative to tetragonal In, Cr's fitted energy and O₂'s fitted energy.", "Its gap is called direct or indirect in the zone of the magnetic cell, which is twice as large as the crystal's primitive cell and folds its bands.", "In our tests on oxides, the gap in r²SCAN with a U missed measured ones by 0.5 eV on average, and was about as often too wide as too narrow.", "r²SCAN+U can choose the wrong magnetic order, or give one to a crystal that really has none."], "values": {"formation_energy_eV_per_atom": -1.969, "energy_above_hull_meV_per_atom": 79, "band_gap_eV": 1.37, "gap_is_direct": false, "least_direct_gap_eV": 1.41, "density_g_per_cm3": 7.14, "volume_Å3_per_atom": 11.45, "magnetic_order": "antiferromagnetic", "kind_of_order_is_decided_in_this_method": true, "net_moment_μB_per_formula_unit": 0.0, "dimensions_of_bonding": 3, "is_polar": false, "nearest_neighbours_Å": {"Cr–O": 1.96, "In–O": 2.11}, "neighbours": {"In1": "6 O (2 at 2.11, 2 at 2.13 and 2 at 2.25 Å) [InO₆ octahedron, angles 83 to 97°]", "In2": "8 O (4 at 2.14 to 2.17, 2 at 2.44 to 2.48 and 2 at 2.89 to 2.93 Å) [1 more O at 3.33 Å]", "Cr": "6 O (2 at 1.96, 2 at 1.99 and 2 at 2.06 Å) [CrO₆ octahedron, angles 86 to 94°]", "O1": "1 Cr at 1.96 Å and 4 In (2 at 2.11 to 2.14, 1 at 2.48 and 1 at 2.89 Å)", "O2": "1 Cr at 1.99 Å and 4 In (2 at 2.13 to 2.14, 1 at 2.44 and 1 at 2.93 Å)", "O3": "1 Cr at 2.06 Å and 3 In (1 at 2.16, 1 at 2.17 and 1 at 2.25 Å)"}, "shortest_distances_of_other_pairs_Å": {"In–In": 3.12, "In–Cr": 3.13}, "lowest_mixture_of_other_formulas": [{"formula": "In2O3", "space_group": "Ia-3", "share_of_atoms": 0.75, "formation_energy_eV_per_atom": -1.94, "structure_is_from": "the Materials Project"}, {"formula": "Cr2O3", "space_group": "R-3c", "share_of_atoms": 0.25, "formation_energy_eV_per_atom": -2.375, "structure_is_from": "the Materials Project"}], "energy_above_that_mixture_meV_per_atom": 79}, "structure": {"cell": {"a": 5.278, "b": 5.473, "c": 9.562, "beta": 124}, "sites": [["In", "2a", 0, 0, 0], ["In", "4e", 0.2256, 0.0589, 0.7486], ["Cr", "2d", 0.5, 0, 0.5], ["O", "4e", 0.1276, 0.1843, 0.4278], ["O", "4e", 0.2413, 0.7021, 0.4197], ["O", "4e", 0.402, 0.0762, 0.264]], "relaxed_in": "r²SCAN+U (U = 1 eV on Cr)", "before_relaxation": {"source": "a calculated one from the Alexandria database", "space_group": "P2_1/c", "cell": {"a": 5.386, "b": 5.56, "c": 9.628, "beta": 123.59}, "sites": [["In", "2a", 0, 0, 0], ["In", "4e", 0.2218, 0.0505, 0.7359], ["Cr", "2d", 0.5, 0, 0.5], ["O", "4e", 0.1343, 0.1757, 0.4454], ["O", "4e", 0.2322, 0.7018, 0.4106], ["O", "4e", 0.3966, 0.0849, 0.265]]}}, "notes_on_the_results": {"notes": ["The lowest orders that were compared lie within 1 meV per magnetic atom of each other, so in this method the crystal would order only below about 10 K, if at all, unless other pairs of spins couple more strongly.", "Through its 6 O, In1 shares faces with 2 In, edges with 4 In, and corners with 2 In (In–O–In 118°) and 6 Cr. Through its 8 O, In2 shares faces with 1 In and 1 Cr, edges with 6 In and 2 Cr, and corners with 7 In and 1 Cr. Through its 6 O, Cr shares faces with 2 In, edges with 4 In, and corners with 8 In.", "Another structure of this formula, one from Alexandria in space group R-3, lies 66 meV per atom below the crystal. That structure has a formation energy of −2.035 eV per atom and 12.2 Å³ per atom, and is listed with 20 atoms in its primitive cell. On its own mesh of k-points, that structure's gap is 1.8 eV in r²SCAN+U (a full calculation may find another magnetic order, and a gap that differs by about 1 eV).", "Occupations of the d shells' natural orbitals, out of 1 for each spin, with U = 1 eV on Cr: Cr, majority 0.99, 0.98 × 2, 0.31, 0.29 and minority 0.24, 0.22, 0.09 × 2, 0.07."]}, "run_times": {"relaxation_and_ground_state": ["The learned potential PET-OMat, first guess at the structure, which DFT may not use (20 atoms): 8 s on 4 vCPUs (AMD EPYC).", "r²SCAN+U single point, 6 runs (20 atoms): from 9 s (36 k-points, light settings) to 22 s (36 k-points, spin-polarised) on 4 vCPUs (Intel Xeon), summing to 80 s.", "r²SCAN+U single point, 10 runs (spin-polarised): from 7 s (40 atoms, 18 k-points, light settings) to 23 s (40 atoms, 96 k-points) on 16 vCPUs, summing to 2.1 min.", "r²SCAN+U relaxation (20 atoms, 36 k-points, spin-polarised, 7 steps): 16 s on 16 vCPUs (AMD EPYC).", "r²SCAN+U single point with band energies, 3 runs (40 atoms, 96 k-points, spin-polarised): from 37 s (bands at 10 k-points) to 60 s (bands at 72 k-points) on 16 vCPUs, summing to 2.3 min.", "Together these used 81 vCPU-minutes."]}}